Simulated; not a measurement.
{"formula": "Rb2LiNp2Se6", "space_group": "C2/m", "property": "magnetic ground state among collinear orders", "method": {"name": "r²SCAN+rVV10", "program": "dft", "known_error": "On compounds of Ce, Yb and the actinides in our tests, it told rightly whether a magnet has a net moment or is an antiferromagnet in 29 of 41, and gave moments to 30 of 43 that have no magnetic order."}, "notes": ["The moments are spins alone, and a site's is that within a sphere whose radius is about 0.4 of its atom's shortest bond.", "A label such as Se1 counts that element's sites, in the structure's order.", "The values with spin–orbit coupling rest on a further run, with no atom moved and the spins started along c. All the others leave it out. A small change in an actinide's spin doesn't show that the coupling matters little.", "A partly filled 5f shell has several states in r²SCAN, and a calculation can end in one that is up to 0.1 eV per atom above the lowest, with another gap and another ranking of the magnetic orders.", "The moments on neptunium are the spins alone, without the orbital moment, which opposes the spin and is usually as large or larger. The real moments on neptunium, and their order, may be quite different, or they may vanish.", "The fillings of the 5f orbitals in these states weren't compared, so some of the difference between them may not be a coupling of the spins.", "r²SCAN puts the filled 5f levels of neptunium too high and the empty ones too low, so the real gap may be much wider than r²SCAN's."], "caution": "Some of these results are doubtful; see the notes after them.", "values": {"magnetic_order": "antiferromagnetic", "kind_of_order_is_decided_in_this_method": true, "net_moment_μB_per_formula_unit": 0.0, "site_moments_μB": {"Np": [2.83, -2.83], "Se1": [0.13, -0.13], "Se2": [0.16, -0.16, 0.03, -0.03]}, "with_spin_orbit": {"sizes_of_spin_moments_μB": {"Np": 2.63, "Se": {"from": 0.02, "to": 0.13}}}, "without_it_on_the_same_k_points": {"sizes_of_spin_moments_μB": {"Np": 2.83, "Se": {"from": 0.03, "to": 0.16}}}, "list_of_orders": [{"order": "the ground state's order (spins opposed in 1/3 of the Np–Np pairs at 4.09 Å and none at 8.31 Å)", "energy_meV_per_magnetic_atom": -9.7}, {"order": "spins opposed in 1/3 of the Np–Np pairs at 4.09 Å and all at 8.31 Å", "energy_meV_per_magnetic_atom": -9.6}, {"order": "spins opposed in none of the Np–Np pairs at 4.09 Å and all at 8.31 Å", "energy_meV_per_magnetic_atom": -0.1}, {"order": "parallel spins", "energy_meV_per_magnetic_atom": 0}, {"order": "spins opposed in all of the Np–Np pairs at 4.09 Å and all at 8.31 Å", "energy_meV_per_magnetic_atom": 133}]}, "structure": {"cell": {"a": 7.12, "b": 12.441, "c": 8.251, "beta": 105.74}, "sites": [["Rb", "4g", 0, 0.1598, 0], ["Li", "2c", 0, 0, 0.5], ["Np", "4h", 0, 0.3345, 0.5], ["Se", "4i", 0.2871, 0, 0.3084], ["Se", "8j", 0.2325, 0.1725, 0.6889]], "relaxed_in": "r²SCAN+rVV10", "starting_structure": "a calculated one from the Alexandria database"}, "ground_state": {"method": "r²SCAN+rVV10", "program": "dft", "energy_above_hull_meV_per_atom": 95}, "notes_on_the_results": {"notes": ["By their coarse meshes of k-points, the list's energies can be several meV off.", "Spins are parallel out to 4.12 Å, and opposed in half of the Np–Np pairs at 4.13 Å. The spins form (110) layers 2.0 to 4.0 Å apart, two up and two down.", "This is the lowest state found from 13 collinear starts. The list's distances and energies, per Np, are from rougher runs with fewer k-points, on the structure relaxed from parallel spins. With the two compared states relaxed and with the full k-points, this state lies 22 meV per Np below parallel spins. The list leaves out further states, from +13.5 up. In the list, the states at −0.1 and 0 are metals.", "In its magnetic order, a distortion strains the crystal by up to 1.5% and shifts atoms by up to 0.04 Å, which is averaged out in the structure that is given. Before that averaging, Np has 6 Se at 2.76 to 2.81 Å.", "The ground state's band edges weren't searched for again with spin–orbit coupling, so its gap with that may be too wide."]}}